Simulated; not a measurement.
{"formula": "Na8TiAs4", "space_group": "Fd-3m", "property": "electronic permittivity and Born charges", "method": {"name": "HSE06 perturbation theory, with the ions held, on the structure from r²SCAN", "program": "dft", "known_error": "In our tests of HSE06 on 19 crystals without moments, the electronic permittivity was typically 2% from the measured one, and at worst 35% too low."}, "notes": ["The indices and the reflectance, at normal incidence, hold well below the gap and above the vibrations, and the polarisability is by Clausius and Mossotti's relation.", "Tensors have x along a and y in the plane of a and b, and a Born tensor is that of the atom at its site's listed position, with a row for each direction of the field. An element's sites are numbered in the structure's order.", "The structure's stability wasn't tested in HSE06.", "The remaining notes are on the crystal's structure and ground state.", "The gap in r²SCAN is typically 20 to 30% too narrow, by our tests."], "values": {"electronic_permittivity": 5.73, "refractive_index": 2.39, "principal_refractive_indices": [2.393, 2.393, 2.393], "birefringence": 0.0, "reflectance_below_the_gap": 0.169, "electronic_polarisability_Å3_per_formula_unit": 47.1, "electronic_permittivity_tensor": [[5.73, 0, 0], [0, 5.73, 0], [0, 0, 5.73]], "born_charges_e": [{"site": "Na1", "mean": 0.83, "tensor": [[0.83, 0.39, 0.39], [0.39, 0.83, 0.39], [0.39, 0.39, 0.83]]}, {"site": "Na2", "mean": 1.02, "tensor": [[1.05, 0, 0], [0, 1.01, -0.56], [0, -0.56, 1.01]]}, {"site": "Ti", "mean": 1.05}, {"site": "As", "mean": -2.21, "tensor": [[-2.21, -0.59, -0.59], [-0.59, -2.21, -0.59], [-0.59, -0.59, -2.21]]}]}, "structure": {"origin_choice": 2, "cell": {"a": 13.717}, "sites": [["Na", "16c", 0, 0, 0], ["Na", "48f", 0.4039, 0.125, 0.125], ["Ti", "8a", 0.125, 0.125, 0.125], ["As", "32e", 0.23, 0.23, 0.23]], "relaxed_in": "r²SCAN", "starting_structure": "a calculated one from the Materials Project"}, "ground_state": {"method": "r²SCAN", "program": "dft", "energy_above_hull_meV_per_atom": 0, "magnetic_order": "none"}, "notes_on_the_results": {"notes": ["The field's k-mesh was a little too coarse. So the response is corrected by two thirds of the change that r²SCAN shows from that mesh to a converged one, since HSE06's electronic permittivity changed by about that share in our tests. Uncorrected, its mean is 5.56."]}, "run_times": {"this_property": ["HSE06 single point (26 atoms, 2×2×2 k-mesh): 89 s on 16 vCPUs (Intel Xeon).", "HSE06 DFPT permittivity and Born charges with their ground state (26 atoms, 2×2×2 k-mesh): 12 min on 16 vCPUs (Intel Xeon).", "r²SCAN DFPT permittivity and Born charges with their ground state, 2 runs (26 atoms): 65 s (2×2×2 k-mesh) and 9.8 min (3×3×3 k-mesh, 6×6×6 k-mesh for the field's response in a reduced basis) on 16 vCPUs.", "Together these used 6.5 vCPU-hours."]}}